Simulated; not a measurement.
{"formula": "Nb3Br8", "space_group": "P-3m1", "property": "effective masses", "method": {"name": "r²SCAN+rVV10 without spin–orbit coupling or phonons, as the bare bands' conductivity masses, averaged over each edge's carriers at 300 K", "program": "The DFT code and BoltzTraP2 26.3.1", "known_error": "We have no test on magnets or on bands as narrow as its electrons' and holes', whose masses depend strongly on the functional, and whose real carriers often hop as small polarons."}, "notes": ["A carrier's mass is the harmonic mean over directions.", "The distance to the next band is the least at one k-point, among the states within 0.1 eV of the edge.", "The moments are held in their order, which a real crystal may have lost at 300 K. Another order, even of nearly the same energy, can halve or double a heavy mass.", "Values are capped at 50 mₑ. A heavier mass is only rough, and the interpolation's noise can make it far too light.", "The remaining notes are on the crystal's structure and ground state.", "r²SCAN+rVV10 can choose the wrong magnetic order, or give one to a crystal that really has none."], "caution": "Some of these results are doubtful; see the notes after them.", "values": {"electron_mass_mₑ": 6.0, "electron_masses_by_direction_mₑ": {"in the ab plane": 4.0, "along c": "over 50"}, "electron_density_of_states_mass_mₑ": 7.8, "effective_density_of_conduction_states_at_300_K_per_cm3": 5.5e+20, "conduction_bottom_at": "M", "distance_to_the_next_conduction_band_of_its_spin_eV": 0.2, "hole_mass_mₑ": 9.6, "hole_masses_by_direction_mₑ": {"in the ab plane": 7.9, "along c": 16}, "hole_density_of_states_mass_mₑ": 9.5, "effective_density_of_valence_states_at_300_K_per_cm3": 7.3e+20, "valence_top_at": "A", "distance_to_the_next_valence_band_of_its_spin_eV": 0.64}, "structure": {"cell": {"a": 7.09, "c": 13.031}, "sites": [["Nb", "6i", 0.4679, 0.5321, 0.246], ["Br", "2d", "1/3", "2/3", 0.0942], ["Br", "2d", "1/3", "2/3", 0.646], ["Br", "6i", 0.1633, 0.8367, 0.8637], ["Br", "6i", 0.1673, 0.8327, 0.381]], "relaxed_in": "r²SCAN+rVV10", "starting_structure": "a calculated one from the Materials Cloud three-dimensional crystals database, as copied in the data set Massive Atomic Diversity"}, "ground_state": {"method": "r²SCAN+rVV10", "program": "dft", "energy_above_hull_meV_per_atom": 0, "magnetic_order": "antiferromagnetic", "kind_of_order_is_decided_in_this_method": false}, "notes_on_the_results": {"notes": ["Electrons, whose edge lies at M: 4.03 mₑ in the ab plane and 260 along c, with a harmonic mean of 6.00. Their density-of-states mass, with all bands and valleys, is 7.83 mₑ. At the edge's own wavevector, the next band of its spin lies 0.45 eV higher. Among the states within 0.1 eV of the edge, that vertical distance falls to about 0.20 eV.", "The gap of these bands, 0.57 eV, is well under HSE06's, 1.15, so their edges may be other states than the real ones, or have other shapes.", "The remaining notes are on the crystal's structure and ground state.", "The magnetic order is undecided, since the lowest states are too close to rank with confidence.", "The gap depends on the order: in r²SCAN+rVV10 and on the same k-points, another state, with a net moment of 1.0 μB per formula unit, has a gap that is 0.15 eV narrower.", "Where a spin is spread over several atoms, as here, the gap in r²SCAN+rVV10 was typically about half of HSE06's in our tests."]}, "run_times": {"this_property": ["r²SCAN+rVV10 single point with band energies, 5 runs (22 atoms, 81 k-points, spin-polarised): from 21 s (bands at 1 k-point) to 2.9 min (bands at 320 k-points) on 16 vCPUs (AMD EPYC), summing to 7.6 min.", "BoltzTraP2, band interpolation and Boltzmann transport (22 atoms, 8 bands, 60 irreducible k-points): 3 s on 4 vCPUs (AMD EPYC).", "Together these used 2.0 vCPU-hours."]}}